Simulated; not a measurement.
{"formula": "Co4Au2Si7", "space_group": "C2/m", "property": "Bader charges", "method": {"name": "r²SCAN, with Bader's analysis of the density", "program": "our DFT code", "known_error": "In our tests on over 100 crystals, our DFT code's and VASP's mean charges of an element differed by 0.01 e in the median, and by about 0.3 e at most, in perchlorates, where our DFT code's match a calculation with all the electrons."}, "notes": ["Sites are numbered by element in the order of the structure's list, and are given only where an element's atoms differ by 0.05 e or more.", "A Bader charge is not an oxidation state: in a salt it's usually smaller, and in an alloy it also counts how the atoms share the space.", "Our own script averages the atoms' charges, and gives any maximum of the density on a bond between two like atoms of a non-metal or metalloid to those atoms.", "Electrons between the atoms, as in an electride, count as an atom's unless the density has a maximum there.", "The values leave out spin–orbit coupling.", "The remaining notes are on the crystal's structure and ground state.", "r²SCAN puts the magnetic metals Cr, Fe and Co too low in energy beside many of their compounds, so one that has been made can seem unstable, most of all where that element is among its competing phases."], "structure": {"cell": {"a": 12.68, "b": 3.702, "c": 7.91, "beta": 108.67}, "sites": [["Co", "4i", 0.1603, 0, 0.5856], ["Co", "4i", 0.5004, 0, 0.8382], ["Au", "4i", 0.3071, 0, 0.9021], ["Si", "2a", 0, 0, 0], ["Si", "4i", 0.0051, 0, 0.3395], ["Si", "4i", 0.3454, 0, 0.5904], ["Si", "4i", 0.3478, 0, 0.2463]], "relaxed_in": "r²SCAN", "starting_structure": "a guess, made by putting other elements into another crystal's structure, and relaxing or resizing it with learned potentials"}, "values": {"mean_charges_e": {"Co": -0.82, "Au": -0.49, "Si": 0.61}, "charges_of_unlike_sites_e": {"Si1": 0.48, "Si2": 0.59, "Si3": 0.59, "Si4": 0.71}, "mean_basin_volumes_Å3": {"Co": 12.6, "Au": 20.2, "Si": 12.2}}, "ground_state": {"method": "r²SCAN", "program": "our DFT code", "energy_above_hull_meV_per_atom": 72, "magnetic_order": "none"}, "run_times": {"this_property": ["Our DFT code, r²SCAN single point with Bader charges (13 atoms, 525 k-points): 30 s on 16 vCPUs (AMD EPYC)."]}}